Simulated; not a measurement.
{"formula": "NbRh3", "space_group": "Pm-3m", "property": "electric field gradients and quadrupole couplings", "method": {"name": "r²SCAN", "program": "dft", "known_error": "In our tests on 74 crystals, 83 quadrupole couplings of various elements lay typically 10% from the measured ones, and within 25% four times in five, though small ones can be far off."}, "notes": ["The gradients are for atoms at rest. Vzz is the tensor's principal value of largest size.", "The remaining notes are on the crystal's structure and ground state.", "A real form can lie above another if it is made at high pressure or temperature. DFT can also misrank two forms, as r²SCAN puts rutile above anatase, and hcp Co above bcc."], "caution": "The crystal's structure or ground state is in some doubt; see the notes after the results.", "values": {"sites": {"Nb": {"Vzz_1e21_V_per_m2": 0.0}, "Rh": {"Vzz_1e21_V_per_m2": -3.19, "asymmetry": 0.0, "Vzz_axis": "along ⟨100⟩"}}}, "structure": {"cell": {"a": 3.866}, "sites": [["Nb", "1a", 0, 0, 0], ["Rh", "3c", 0, 0.5, 0.5]], "relaxed_in": "r²SCAN", "starting_structure": "a measured one from the Crystallography Open Database"}, "ground_state": {"method": "r²SCAN", "program": "dft", "energy_above_hull_meV_per_atom": 7, "magnetic_order": "none"}, "notes_on_the_results": {"notes": ["By Löwdin's projections, Rh's d orbitals hold 8.21 electrons, and dxy + dx²−y² − (dxz + dyz)/2 − dz² is +0.01, with z along the axis of Vzz. These counts move charge from anions to cations, so they compare only between sites with like neighbours, and to about 0.03 electron. A positive imbalance makes Vzz more positive, but uneven p orbitals, which aren't counted, often outweigh it.", "The remaining notes are on the crystal's structure and ground state.", "The crystal lies 7 meV per atom above another structure of this formula, one from the Materials Project in space group P6_3/mmc."]}, "run_times": {"this_property": ["r²SCAN single point with electric field gradients, 2 runs (4 atoms): 5 s (6,912 k-points) and 10 s (19,652 k-points) on 4 vCPUs (AMD EPYC).", "r²SCAN single point (4 atoms, 3,456 k-points): 11 s on 4 vCPUs (Intel Xeon).", "Together these used 1.7 vCPU-minutes."]}}